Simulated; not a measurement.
{"formula": "Ta4Nb3Au", "space_group": "Pmmm", "property": "electric field gradients and quadrupole couplings", "method": {"name": "r²SCAN", "program": "dft", "known_error": "These runs use's own PAW data, which differ from the ground state's."}, "notes": ["The gradients are for atoms at rest. Vzz is the tensor's principal value of largest size. A coupling is the size of eQVzz/h, for the isotope's tabulated quadrupole moment Q (Stone, IAEA, INDC(NDS)-0833, 2021). A site's number counts its element's sites in the structure's order.", "Spin–orbit coupling is left out, which can move the gradients at and beside Ta and Au. In our tests it moved some heavy elements' by next to nothing, and Bi's in Bi₂Se₃ by over half."], "values": {"sites": {"Ta1": {"Vzz_1e21_V_per_m2": -5.58, "asymmetry": 0.18, "isotope": "181Ta", "quadrupole_coupling_size_MHz": 428, "highest_NQR_line_MHz": 91.3}, "Ta2": {"Vzz_1e21_V_per_m2": 7.62, "asymmetry": 0.25, "isotope": "181Ta", "quadrupole_coupling_size_MHz": 584, "highest_NQR_line_MHz": 124}, "Ta3": {"Vzz_1e21_V_per_m2": 3.94, "asymmetry": 0.21, "isotope": "181Ta", "quadrupole_coupling_size_MHz": 302, "highest_NQR_line_MHz": 64.5}, "Nb1": {"Vzz_1e21_V_per_m2": -0.9, "asymmetry": 0.66, "isotope": "93Nb", "quadrupole_coupling_size_MHz": 6.94, "highest_NQR_line_MHz": 1.11}, "Nb2": {"Vzz_1e21_V_per_m2": -6.13, "asymmetry": 0.68, "isotope": "93Nb", "quadrupole_coupling_size_MHz": 47.4, "highest_NQR_line_MHz": 7.59}, "Au": {"Vzz_1e21_V_per_m2": 15.9, "asymmetry": 0.39, "Vzz_axis": "along a", "isotope": "197Au", "quadrupole_coupling_size_MHz": 211, "highest_NQR_line_MHz": 108}}}, "structure": {"cell": {"a": 3.367, "b": 4.685, "c": 9.037}, "sites": [["Ta", "1a", 0, 0, 0], ["Ta", "1c", 0, 0, 0.5], ["Ta", "2r", 0, 0.5, 0.2457], ["Nb", "1f", 0.5, 0.5, 0], ["Nb", "2s", 0.5, 0, 0.2551], ["Au", "1h", 0.5, 0.5, 0.5]], "relaxed_in": "r²SCAN", "starting_structure": "a calculated one from the Alexandria database"}, "ground_state": {"method": "r²SCAN", "program": "dft", "energy_above_hull_meV_per_atom": 42, "magnetic_order": "none"}, "notes_on_the_results": {"notes": ["By Löwdin's projections in the DFT code, Au's d orbitals hold 9.41 electrons, and dxy + dx²−y² − (dxz + dyz)/2 − dz² is −0.05, with z along the axis of Vzz. These counts move charge from anions to cations, so they compare only between sites with like neighbours, and to about 0.03 electron. A positive imbalance makes Vzz more positive, but uneven p orbitals, which aren't counted, often outweigh it.", "The gradient at Au is less sure than the known error says. Those of linear gold(I) were 11 to 38% too small, and those of square-planar gold(III) up to 1.9 mm/s off, most of all where the measured one is near zero.", "At Ta1, Ta2, Ta3, Nb1 and Nb2, a coarser mesh of k-points may change the gradient by up to a quarter, or by 0.04 × 10²¹ V/m² where it is small."]}, "run_times": {"this_property": ["r²SCAN single point with electric field gradients (8 atoms, 2,856 k-points): 4.4 min on 4 vCPUs (Intel Xeon).", "r²SCAN single point with electric field gradients on a coarser k-mesh as a check (8 atoms, 1,300 k-points): 59 s on 4 vCPUs (Intel Xeon).", "r²SCAN single point (8 atoms, 616 k-points): 27 s on 4 vCPUs (AMD EPYC).", "Together these used 23 vCPU-minutes."]}}